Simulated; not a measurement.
{"conductor": "MoSi2 (C11b)", "boundary": "Σ13 (510)[001] symmetric tilt boundary", "disorientation_deg": 22.6, "series": ["The resistance of grain boundaries in MoSi2 (C11b): symmetric tilt about [001]", "The resistance of the Σ13 (510)[001] symmetric tilt boundary in C11b conductors"], "method": "Landauer transmission at zero bias between two semi-infinite perfect crystals, from plane-wave PAW DFT in our DFT code, in r²SCAN, PBEsol and LAK (the meta-GGA of Lebeda, Aschebrock and Kümmel), all on one structure. The junction's potential comes from a slab of 330 atoms, with about 25 Å or more of each crystal, k-points that span 57 Å or more, Fermi–Dirac occupations at 300 K and no search for lower electronic states. Each crystal's potential comes from a bulk run of its own. The plane waves fade out smoothly around 450 eV in r²SCAN, 300 eV in PBEsol and 570 eV in LAK. The conductance per area, G, is averaged over the electrons' energies at 300 K, with the atoms at rest, and is summed over 1,148 inequivalent k-points in r²SCAN, which the program refined. With G₁ and G₂ the perfect crystals' ballistic conductances, the specific resistance is 1/G − (1/G₁ + 1/G₂)/2, a formula that takes the arriving electrons' directions to be randomised. 1 fΩ m² is 10⁻¹⁵ Ω m². In r²SCAN, PBEsol and LAK we left out the program's second self-consistent run, at 300 K and on refined k-points.", "structure_found_by": "The clean boundary is flat, ordered and at 0 K. 1,620 trials on interatomic potentials, ranked by the learned potential PET-MAD, proposed its forms, at the crystal's own composition. r²SCAN relaxed the best in a periodic bicrystal, whose boundaries are about 12 Å apart, and this is the lowest that ended soundly, or the simplest that ties with it. It was then set between two perfect crystals at r²SCAN's lattice, which were held at the offset of that bicrystal's grains, and r²SCAN relaxed the 19 Å between them again, in a slab with about 7 Å or more of each.", "tests": "On 15 ordered grain boundaries in 11 conductors, 25 Å of each crystal in the slab changed the resistance by at most 0.5%. Relaxing a region about 10 Å thicker around each of those boundaries changed its resistance by at most 2%. As a second code, SIESTA with TBtrans repeated 200 of our smaller ordered boundaries in PBEsol, on the same structures and by the same formula. Of those, 95 had a guest, and 183 were drawn at random. It gave no result on 2 more. Our DFT code's whole resistance differed from SIESTA's by a median 1.3%, and by at most 20%.", "lab_check": "We found no usable measurement of the resistance of a boundary or fault in such a compound. On elemental metals' clean boundaries this method missed its lab check, as in earlier studies, since real polycrystals resisted up to several times as much.", "doubts": ["Some of these results are doubtful; see the notes after them."], "results": {"r²SCAN": {"specific_resistance_fOhm_m2": 9.71, "conductance_per_fOhm_m2": 0.05316, "perfect_crystal's_ballistic_conductance_per_fOhm_m2": 0.11, "percent_of_channels_reflected": 51.6, "program's_estimate_of_the_k_sum's_error_in_the_conductance_percent": 0.7}, "PBEsol": {"specific_resistance_fOhm_m2": 8.67, "conductance_per_fOhm_m2": 0.05846, "perfect_crystal's_ballistic_conductance_per_fOhm_m2": 0.119, "percent_of_channels_reflected": 50.7, "program's_estimate_of_the_k_sum's_error_in_the_conductance_percent": 0.7}, "LAK": {"specific_resistance_fOhm_m2": 10.9, "conductance_per_fOhm_m2": 0.04808, "perfect_crystal's_ballistic_conductance_per_fOhm_m2": 0.101, "percent_of_channels_reflected": 52.3, "program's_estimate_of_the_k_sum's_error_in_the_conductance_percent": 0.8}}, "range_across_methods_as_percent_of_their_mean": 22.7, "resistivity_that_one_such_boundary_across_a_line_every_10_nm_would_add_uOhm_cm": {"r²SCAN": 97.1, "PBEsol": 86.7, "LAK": 109}, "copper_calculated_likewise": {"boundary": "Σ5 (210)[001] symmetric tilt boundary", "specific_resistance_fOhm_m2": {"r²SCAN": 0.142, "PBEsol": 0.14, "LAK": 0.146}, "this_boundary's_over_that": {"r²SCAN": 68, "PBEsol": 62, "LAK": 75}}, "the_boundary": {"about": "In r²SCAN, for the clean boundary in the periodic bicrystal. A bond joins unlike atoms within 3.28 Å. An atom is disturbed if its neighbours lie, as a root mean square, over a tenth of the shortest bond from their places in either grain.", "lattice_constants_A": [3.202, 3.202, 7.818], "energy_J_m2": 1.698, "excess_volume_A3_per_A2": 0.2, "repeat's_area_A2": 63.8, "the_boundary's_plane_is": "a glide plane", "disturbed_atoms_per_nm2": 47.0, "net_bonds_missing_per_nm2": 6.3, "shortest_distances_A": {"bicrystal": {"Mo–Mo": 3.02, "Mo–Si": 2.43, "Si–Si": 2.45}, "bulk": {"Mo–Mo": 3.2, "Mo–Si": 2.6, "Si–Si": 2.58}}}, "its_electrons": {"method": "r²SCAN", "percent_reflected_at_0.15_eV_below_the_Fermi_level_at_it_and_0.15_eV_above": [47, 52, 62], "least_and_most_Bader_charge_e": {"between_the_crystals": {"Mo": [0.07, 0.28], "Si": [-0.14, -0.02]}, "in_the_lower_crystal": {"Mo": 0.15, "Si": -0.08}}}, "structure": {"repeat_in_the_plane_A": [[7.8181, 0.0, 0.0], [-3.9091, 8.163, 0.0]], "lower_crystal": {"fills_the_heights_below_A": 2.611, "vectors_A": [[7.8181, 0.0, 0.0], [3.9091, 8.163, 0.0], [0.0, -3.1396, 0.6279]], "atoms_A": [["Mo", -4.886, 6.122, 6.064], ["Si", -2.265, 6.122, 6.064], ["Si", 0.31, 6.122, 6.064]]}, "atoms_between_A": [["Mo", 2.932, 5.493, 2.922], ["Si", -2.267, 5.494, 2.918], ["Si", 0.312, 5.494, 2.918], ["Mo", 2.932, 2.352, 3.546], ["Si", 5.551, 2.353, 3.551], ["Si", 0.311, 2.353, 3.551], ["Mo", -0.977, 7.38, 4.186], ["Si", 1.643, 7.381, 4.176], ["Si", 4.22, 7.379, 4.178], ["Mo", -0.977, 4.241, 4.81], ["Si", 1.645, 4.235, 4.806], ["Si", 4.221, 4.238, 4.805], ["Mo", 6.839, 1.094, 5.44], ["Si", 1.646, 1.096, 5.441], ["Si", 4.217, 1.096, 5.445], ["Si", 0.312, 6.126, 6.058], ["Mo", 2.933, 6.127, 6.047], ["Si", -2.264, 6.126, 6.061], ["Mo", 2.934, 2.981, 6.663], ["Si", 0.314, 2.979, 6.675], ["Si", 5.543, 2.978, 6.68], ["Si", -3.599, 7.993, 7.33], ["Si", 1.635, 7.984, 7.331], ["Mo", -0.98, 7.999, 7.353], ["Si", 4.221, 4.902, 7.925], ["Si", 1.637, 4.884, 7.936], ["Mo", -0.971, 4.876, 7.967], ["Mo", 6.822, 1.69, 8.538], ["Si", 1.644, 1.7, 8.574], ["Si", 4.217, 1.711, 8.613], ["Mo", 2.917, 6.738, 9.191], ["Si", 0.319, 6.767, 9.259], ["Si", -2.27, 6.778, 9.265], ["Si", 0.34, 3.49, 9.682], ["Mo", 2.945, 3.623, 9.687], ["Si", 5.503, 3.587, 9.692], ["Si", 5.585, 0.527, 10.519], ["Si", 0.302, 0.628, 10.569], ["Mo", 2.904, 0.544, 10.569], ["Si", 4.243, 5.415, 11.063], ["Si", 1.645, 5.477, 11.084], ["Mo", -0.978, 5.462, 11.143], ["Si", 6.276, 3.15, 11.977], ["Mo", 1.035, 3.205, 11.991], ["Si", 3.535, 3.133, 12.001], ["Si", -2.328, 7.215, 12.255], ["Mo", 2.989, 7.286, 12.266], ["Si", 0.412, 7.232, 12.28], ["Mo", 4.886, 1.381, 13.114], ["Si", -0.31, 1.396, 13.172], ["Si", 2.289, 1.334, 13.194], ["Mo", 4.859, 4.626, 13.688], ["Si", 2.257, 4.709, 13.688], ["Si", -0.279, 4.609, 13.737], ["Si", -0.36, 7.668, 14.565], ["Mo", -2.918, 7.704, 14.57], ["Si", 2.295, 7.572, 14.575], ["Si", 3.594, 2.697, 14.991], ["Si", 6.183, 2.685, 14.998], ["Mo", 0.963, 2.656, 15.066], ["Si", -1.647, 5.793, 15.643], ["Si", 3.599, 5.782, 15.683], ["Mo", 0.959, 5.771, 15.719], ["Mo", 4.893, 0.794, 16.29], ["Si", -0.317, 0.802, 16.321], ["Si", 2.266, 0.821, 16.332], ["Mo", 4.883, 3.918, 16.904], ["Si", -0.32, 3.903, 16.926], ["Si", 2.265, 3.911, 16.927], ["Si", -0.32, 7.06, 17.576], ["Si", 2.268, 7.061, 17.582], ["Mo", -2.93, 7.062, 17.594], ["Si", 3.6, 2.045, 18.196], ["Mo", 0.978, 2.045, 18.21], ["Si", 6.176, 2.044, 18.199], ["Mo", 0.975, 5.175, 18.817], ["Si", -1.647, 5.177, 18.812], ["Si", 3.601, 5.177, 18.816], ["Mo", 4.886, 0.16, 19.447], ["Si", 2.266, 0.156, 19.452], ["Si", 7.508, 0.154, 19.45], ["Mo", 4.886, 3.298, 20.071], ["Si", 2.266, 3.297, 20.079], ["Si", -0.312, 3.3, 20.081], ["Mo", -2.931, 6.433, 20.711], ["Si", 2.266, 6.434, 20.706], ["Si", -0.312, 6.434, 20.706], ["Mo", 0.977, 1.411, 21.335], ["Si", 6.176, 1.413, 21.339], ["Si", 3.597, 1.413, 21.339]], "upper_crystal": {"fills_the_heights_above_A": 21.646, "vectors_A": [[-7.8181, 0.0, 0.0], [-3.9091, -8.163, 0.0], [0.0, 3.1396, 0.6279]], "atoms_A": [["Mo", 8.795, 2.041, 18.193], ["Si", 6.174, 2.041, 18.193], ["Si", 3.599, 2.041, 18.193]]}}, "notes_on_the_results": {"doubts": ["In r²SCAN, PBEsol and LAK: a crystal has few channels. ", "In the transmission's longer slab r²SCAN leaves a force of 0.11 eV/Å on a relaxed atom."]}, "run_times": ["r²SCAN relaxation between two leads, in our DFT code (156 atoms): 12 s on one H200.", "r²SCAN transmission in our DFT code (330 atoms): 863 s on one H100.", "PBEsol transmission in our DFT code (330 atoms): 448 s on one H100.", "LAK transmission in our DFT code (330 atoms): 1,107 s on one H100."]}